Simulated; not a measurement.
{"formula": "Cs2UOCl5", "space_group": "I4mm", "property": "magnetic ground state among collinear orders", "method": {"name": "r²SCAN+U (U = 1 eV on uranium)", "program": "dft", "known_error": "On oxides and halides of Ce and uranium we have tested it on only two measured magnets, which are too few to give its error."}, "notes": ["The moments are spins alone, and a site's is that within a sphere whose radius is about 0.4 of its atom's shortest bond.", "A label such as Cl1 counts that element's sites, in the structure's order.", "The values with spin–orbit coupling rest on a further run, with no atom moved and the spins started along c. All the others leave it out. A small change in an actinide's spin doesn't show that the coupling matters little.", "The moments on uranium are the spins alone, without the orbital moment, which opposes the spin and is usually as large or larger. The real moments on uranium, and their order, may be quite different, or they may vanish.", "In our tests on UO₂, CeO₂ and CeF₃, the gap in r²SCAN+U was about 1 to 3 eV too narrow (against the measured gaps in Chen and Kaltsoyannis, J. Phys. Chem. C 126, 11426, 2022; Lukens et al., Chemical Science, 2023; and Itoh et al., Journal of Luminescence, 2009).", "With spin–orbit coupling a gap in r²SCAN+U is usually too narrow, so it needn't be nearer the real one than the gap without."], "caution": "Some of these results are doubtful; see the notes after them.", "structure": {"cell": {"a": 7.586, "c": 10.29}, "sites": [["Cs", "4b", 0, 0.5, 0], ["U", "2a", 0, 0, 0.2399], ["O", "2a", 0, 0, 0.0638], ["Cl", "2a", 0, 0, 0.4916], ["Cl", "8c", 0.2467, 0.2467, 0.2498]], "relaxed_in": "r²SCAN+U (U = 1 eV on uranium)", "starting_structure": "a calculated one from the Alexandria database"}, "values": {"magnetic_order": "ferromagnetic", "kind_of_order_is_decided_in_this_method": false, "net_moment_μB_per_formula_unit": 1.0, "magnetisation_T": 0.039, "site_moments_μB": {"U": 0.79, "O": -0.06, "Cl1": -0.03}, "with_spin_orbit": {"sizes_of_spin_moments_μB": {"U": 0.73}, "net_spin_moment_μB_per_formula_unit": 0.94}, "without_it_on_the_same_k_points": {"sizes_of_spin_moments_μB": {"U": 0.79}, "net_spin_moment_μB_per_formula_unit": 1.0}, "list_of_orders": [{"order": "spins opposed in all of the U–U pairs at 7.43 Å", "energy_meV_per_magnetic_atom": -0.1}, {"order": "parallel spins", "energy_meV_per_magnetic_atom": 0}, {"order": "spins opposed in half of the U–U pairs at 7.43 Å", "energy_meV_per_magnetic_atom": 0.0}, {"order": "no moments", "energy_meV_per_magnetic_atom": 894}]}, "ground_state": {"method": "r²SCAN+U", "program": "dft", "energy_above_hull_meV_per_atom": 27}, "notes_on_the_results": {"notes": ["By their coarse meshes of k-points, the list's energies can be several meV off.", "The magnetic order is undecided, since the lowest states are too close to rank with confidence. One of them has opposed spins and no net moment, and the values are for another. The spins lie 7.4 Å or more apart and hardly couple, so they would be paramagnetic at all but the lowest temperatures.", "No state is clearly lower than this one, of those found from four collinear starts. The list's distances and energies, per U, are from rougher runs with fewer k-points, on the structure relaxed from parallel spins. With the full k-points, and relaxed only where that promised a gain, the best other state lies 0.1 meV per U lower. That is so slight that parallel spins are shown by convention. In the rougher runs, an opposed order at 0.0 meV per U has a gap in r²SCAN+U that is 0.05 eV wider than parallel spins'. In the list, the state at +894 is a metal.", "The electrons with a U may settle in several states, and this is the lowest that a search found in this cell."]}}